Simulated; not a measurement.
{"formula": "Sc2TeS2", "space_group": "Immm", "property": "relaxed structure and formation energy", "method": {"name": "r²SCAN+rVV10", "program": "dft", "known_error": "On compounds with a large volume per atom in our tests, it missed measured formation enthalpies by 0.06 eV per atom and volumes by 1.7% on average. Its competing phases and elements may have used any of our builds. Put on one zero, their energies agreed within 0.13 meV per atom in nine of ten, but about one magnetic run in fifty ended in another state."}, "notes": ["A learned potential took the relaxation's first steps, and DFT finished it. No distortion of lower symmetry was looked for, except any that an order of spins or orbitals brings, so the crystal may be unstable against one.", "The values with spin–orbit coupling rest on a further run, with no atom moved. All the others leave it out.", "The hull is built from a list of measured and predicted phases of these elements, in the same method. Most of those were relaxed by a learned potential and then loosely by DFT, which in a few left the potential's cell as it was.", "In our tests the cohesive energies of 22 transition metals missed by 0.4 eV per atom on average, and a compound carries its elements' errors in proportion.", "The formation energy is relative to hcp Sc (ferromagnetic in r²SCAN+rVV10, unlike the real metal; the moments lower that metal by about 40 meV per Sc atom), trigonal Te and orthorhombic S₈.", "Our list of phases has no other structure of this formula, so none was compared.", "Without spin–orbit coupling, a narrow gap in r²SCAN+rVV10 of a compound of Sb, Te, Hg or Tl can be too wide as well as too narrow."], "values": {"formation_energy_eV_per_atom": -1.932, "energy_above_hull_meV_per_atom": 25, "cohesive_energy_eV_per_atom": 5.35, "band_gap_eV": 1.04, "gap_is_direct": false, "least_direct_gap_eV": 1.53, "density_g_per_cm3": 3.77, "volume_Å3_per_atom": 24.82, "magnetic_order": "none", "formation_energy_with_spin_orbit_eV_per_atom": -1.929, "band_gap_with_spin_orbit_eV": 0.96, "least_direct_gap_with_spin_orbit_eV": 1.45, "dimensions_of_bonding": 3, "is_polar": false, "nearest_neighbours_Å": {"Sc–S": 2.56, "Sc–Te": 2.89}, "neighbours": {"Sc": "4 S (2 at 2.56 and 2 at 2.57 Å) and 2 Te at 2.89 Å [ScS₄Te₂ octahedron, angles 85 to 99°]", "Te": "4 Sc at 2.89 Å", "S": "4 Sc (2 at 2.56 and 2 at 2.57 Å)"}, "shortest_distances_of_other_pairs_Å": {"Sc–Sc": 3.77}, "lowest_mixture_of_other_formulas": [{"formula": "Sc2S3", "space_group": "Fddd", "share_of_atoms": 0.667, "formation_energy_eV_per_atom": -2.215, "structure_is_from": "the Materials Project"}, {"formula": "Sc2Te3", "space_group": "Fddd", "share_of_atoms": 0.333, "formation_energy_eV_per_atom": -1.442, "structure_is_from": "the Materials Project"}], "energy_above_that_mixture_meV_per_atom": 25}, "structure": {"cell": {"a": 3.9, "b": 5.079, "c": 12.531}, "sites": [["Sc", "4i", 0, 0, 0.1707], ["Te", "2b", 0, 0.5, 0.5], ["S", "4j", 0.5, 0, 0.3044]], "relaxed_in": "r²SCAN+rVV10", "before_relaxation": {"source": "a calculated one, made by putting other elements into a structure from the Materials Project or the Crystallography Open Database and relaxing it with the learned potential PET-OMat", "space_group": "Immm", "cell": {"a": 3.91, "b": 5.121, "c": 12.639}, "sites": [["Sc", "4i", 0, 0, 0.1711], ["Te", "2b", 0, 0.5, 0.5], ["S", "4j", 0.5, 0, 0.304]]}}, "notes_on_the_results": {"notes": ["Through its 2 Te and 4 S, Sc shares edges with 7 Sc, and corners with 4 Sc (Sc–S/Te–Sc 166 to 180°).", "The relaxed crystal is itself among the listed phases, one built by analogy with a form of Y₂TeS₂.", "No moments survive from a start with parallel spins.", "The band gap is indirect, from Γ to a point near k = (0.28, 0, 1). The least direct gap lies at Γ. Here k is in the reciprocal axes of the conventional cell."]}, "run_times": {"relaxation_and_ground_state": ["The learned potential PET-MAD, first guess at the structure, which DFT may not use (5 atoms): 13 s on 4 vCPUs (AMD EPYC).", "r²SCAN+rVV10 single point, 3 runs (5 atoms): from 5 s (48 k-points) to 8 s (320 k-points) on 4 vCPUs (AMD EPYC), summing to 21 s.", "r²SCAN+rVV10 relaxation (5 atoms, 72 k-points, 6 steps): 9 s on 4 vCPUs (AMD EPYC).", "r²SCAN+rVV10 single point with band energies, 3 runs (5 atoms, 72 k-points): from 6 s (bands at 12 k-points) to 9 s (bands at 109 k-points) on 4 vCPUs (AMD EPYC), summing to 21 s.", "r²SCAN+rVV10+SOC single point with band energies (5 atoms, 48 k-points, bands at 10 k-points): 8 s on 4 vCPUs (AMD EPYC).", "Together these used 4.8 vCPU-minutes."]}}